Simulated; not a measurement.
{"formula": "Zr2Ni2Sn", "space_group": "P4/mbm", "property": "surface energy and work function", "of": {"face": "(1 1 0)", "terminations": ["half a plane of Sn, with Zr at 0.81 Å beneath it as cut", "half a plane of Sn, with Zr at 0.81 Å beneath it as cut"]}, "method": {"name": "r²SCAN on a slab", "program": "dft", "known_error": "In our r²SCAN tests, work functions were 0.2 eV too low on average and up to 0.7 (37 faces of 16 crystals), and five elements' mean surface energies within 21% of measurement; compounds' are untested."}, "notes": ["The slab has no spin, so any moment that Ni would take up at the face is left out.", "The surface stress is rough: in our test on one face of a metal, it went from 0.8 to 1.9 N/m with the mesh and the thickness.", "The cut leaves half of one plane on each side, and a face that ends in a whole plane can have very different values.", "The cut breaks 23.4 Zr–Sn (3.13 Å), 11.7 Ni–Sn (2.80 Å) and 11.7 Zr–Ni (2.67 Å) bonds per nm², for the two new faces together.", "The slab's two sides end in the same planes, but their atoms may lie differently, so its energy and stress are their means, and any pair of numbers has one for each.", "The slab is bare and stoichiometric. A learned potential (PET-OMat) chose its cut and starting positions, from which r²SCAN relaxed it, with its middle held. A reconstruction may have been missed, and no other thickness was tried.", "The values leave out spin–orbit coupling.", "The remaining notes are on the crystal's structure and ground state.", "A real form can lie above another if it is made at high pressure or temperature. DFT can also misrank two forms, as r²SCAN puts rutile above anatase, and hcp Co above bcc."], "structure": {"cell": {"a": 7.076, "c": 3.411}, "sites": [["Zr", "4g", 0.1693, 0.6693, 0], ["Ni", "4h", 0.3752, 0.8752, 0.5], ["Sn", "2b", 0, 0, 0.5]], "relaxed_in": "r²SCAN", "starting_structure": "a measured one from the Crystallography Open Database", "slab": {"atoms": 60, "thickness_A": 15.0, "surface_cell": {"a": 3.41, "b": 20.01, "gamma": 90.0}}}, "values": {"mean_surface_energy_J_per_m2": 1.84, "work_function_eV": [4.23, 4.03], "mean_tensile_surface_stress_averaged_over_directions_N_per_m": 1.5, "outer_atoms_move_out_from_slab_middle_A": [{"Sn": -0.07}, {"Sn": -0.06}]}, "ground_state": {"method": "r²SCAN", "program": "dft", "energy_above_hull_meV_per_atom": 46, "magnetic_order": "none"}, "notes_on_the_results": {"notes": ["Another cut of this face gives 1.84 J/m², as the mean of its two sides.", "Another cut of this face gives 1.83 J/m².", "The remaining notes are on the crystal's structure and ground state.", "Another structure of this formula, one from the Materials Project in space group P4_2/mnm, lies 9 meV per atom below the crystal."]}, "run_times": {"this_property": ["The learned potential PET-OMat, first guess at the structure, which DFT may not use (10 atoms): 9 s on 4 vCPUs (Intel Xeon).", "The learned potential PET-OMat, screening and relaxations of candidate slabs, 3 runs (at most 112 atoms): from 33 s (1 face) to 4.8 min (10 faces) on 16 vCPUs (AMD EPYC), summing to 6.4 min.", "r²SCAN relaxation in a fixed cell, 5 runs (cell with vacuum): from 61 s (50 atoms, 24 k-points, 6 steps) to 1.9 min (60 atoms, 22 k-points, 5 steps) on 16 vCPUs, summing to 6.7 min.", "r²SCAN single point, 9 runs: from 14 s (10 atoms, 1,296 k-points) to 5.3 min (60 atoms, 48 k-points, cell with vacuum) on 16 vCPUs, summing to 13 min.", "Together these used 6.9 vCPU-hours.", "These runs were for 5 cuts of its faces together."]}}